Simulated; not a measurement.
{"material": "amorphous SiO₂/largely crystalline HfO₂ with an oxide layer of 75% Ta and 25% In", "family": "dipole layers between amorphous silica and largely crystalline hafnia", "design": {"dopant": "In", "codopant": "Ta", "share": 75}, "added_cations_1e14_per_cm2": {"In": 1.81, "Ta": 5.44}, "method": "Learned potentials made this structure. NEP89 quenched the two films, and PET-MAD relaxed them, and then, with every mass set to 25 u, melted the middle of the stack at 5000 K, held it at 3200 K for 4.5 ps, cooled it to 1400 K in 9 ps and then to 100 K, and relaxed it. r²SCAN at 500 eV (PAW, Γ point, dipole correction) then relaxed it for up to 12 steps, towards 0.12 eV/Å. Atoms tagged 0 stayed where the potentials put them, and those tagged 2 moved as one body. The undoped stacks' and crystalline oxides' values were calculated beforehand in the DFT code, with the same PAW files. A threshold shift is the vacuum step of a blank, which is the same stack with a layer of HfO₂, less this stack's.", "check_against_measurements": "This method missed its check: for six elements, differences between mean shifts were 0.32 V off, where 0.25 was allowed and predicting no change gives 0.44. That supports a large change's direction, and not its size. The other quantities are unchecked. No measured shift was compared for In.", "limits": "There is no silicon channel, gate metal or fixed charge, and the layer was put at the interface by hand. The potentials have no explicit long-range electrostatics. PET-MAD's energies favour large dipoles more than r²SCAN's do, so it probably exaggerates differences between layers. The slab's free faces can set its gap. The melt's height is fixed by an assumed volume for each oxide, which the added thickness mostly repeats.", "note": "This is one small glass. Its step scatters from glass to glass by 0.6 to 1.2 V, depending on the layer, so only the mean of many is a prediction. A state's shares are as the DFT code divides it among the atoms, and another division would give other shares.", "zero_of_the_shifts": "The blank only adds HfO₂ to HfO₂, which should shift nothing, yet its vacuum step lies 0.26 ± 0.05 V from that of the stack with no layer, for an unknown cause. So the zero of these shifts is unsure by about that much, and those from the blank were mostly more negative than the measured ones. This layer's mean shift is negative from the blank and positive from the stack with no layer, so the calculation doesn't show which way it moves a threshold.", "threshold_shift_of_all_cells_V": {"mean": -0.148, "standard_error": 0.063, "cells": 125, "mean_from_the_stack_with_no_layer": 0.108}, "r2SCAN": {"vacuum_step_hafnia_less_silica_eV": -1.354, "slab_gap_eV": 3.487, "highest_filled_state_shares": {"O": 0.96, "Si": 0.0, "Hf": 0.02, "Ta": 0.03, "In": 0.0}, "lowest_empty_state_shares": {"O": 0.48, "Si": 0.01, "Hf": 0.05, "Ta": 0.14, "In": 0.31}, "threshold_shift_V": -0.573, "largest_force_left_eV_per_angstrom": 0.254, "dopants": {"In": {"effective_coordination_number": 4.02, "oxygen_bond_angstrom": 2.088, "share_of_its_oxygens_on_Si": 0.14, "share_of_its_oxygens_on_Hf": 0.57}, "Ta": {"effective_coordination_number": 4.61, "oxygen_bond_angstrom": 1.907, "share_of_its_oxygens_on_Si": 0.32, "share_of_its_oxygens_on_Hf": 0.27}}, "Si_O_Si_bridges": 44, "oxygens_on_one_Si": 8, "O_O_bonds": 0}, "structure_from_the_learned_potentials": {"cell_angstrom": [10.5, 10.5, 30.0], "elements": "O O O O Si O O Si Si Si O O Si O O O O Si Si O O O O O Si Si O Si O O O O O Si Si Si O Si Si Si Si O O O O O O Si O O O O O O O O O O Si Si Si O O Si O O Si O O O Si O O O O O Hf O O Hf O O O O Hf O O O O O O O Hf O Hf O Hf O O Hf O O Hf Hf Hf Hf O Hf Hf O O Hf O O Hf O O O O O O Hf Hf O Hf O O O O O Hf Hf Hf O O Hf O Hf O O Hf O O O Ta Ta O O O Ta O O O O O Ta In O O O O O O Ta O O Ta In O O", "tags": "10110100000110001001000101100101011111111000110110010101111011101001000121111222212212211111221112221112111221121212212121112112121222221221122211111111111111111111111111", "positions_angstrom": [[2.428, 6.19, 10.691], [8.428, 9.501, 7.598], [1.152, 2.673, 9.834], [3.579, 9.998, 12.181], [6.46, 1.243, 6.122], [8.777, 9.102, 11.946], [7.334, 5.438, 5.839], [0.918, 10.482, 6.636], [5.293, 10.36, 8.367], [8.407, 6.592, 6.297], [3.147, 2.494, 6.205], [8.628, 4.669, 12.166], [7.502, 9.491, 11.095], [2.041, 4.934, 6.175], [6.105, 4.55, 8.089], [6.341, 0.931, 7.714], [5.062, 10.448, 9.948], [0.314, 2.493, 8.449], [7.405, 8.448, 8.294], [2.032, 10.262, 10.146], [0.814, 1.424, 7.359], [8.409, 8.034, 5.467], [5.873, 8.886, 7.905], [4.819, 5.469, 10.088], [0.693, 5.272, 7.043], [4.719, 9.44, 11.167], [5.737, 1.6, 12.495], [3.574, 0.929, 6.25], [9.287, 2.164, 8.842], [4.844, 2.864, 10.169], [3.861, 0.274, 7.726], [4.258, 8.058, 10.458], [2.281, 0.068, 5.738], [0.804, 9.495, 9.425], [3.986, 6.54, 10.948], [10.164, 5.17, 12.195], [6.737, 5.951, 13.591], [1.062, 6.5, 9.872], [9.103, 1.111, 10.089], [7.257, 4.572, 12.947], [2.093, 10.481, 11.758], [7.872, 6.982, 7.79], [10.147, 10.115, 5.688], [5.003, 0.852, 5.452], [6.134, 9.3, 11.959], [0.675, 8.039, 10.032], [0.218, 3.897, 7.708], [5.043, 2.894, 11.802], [1.86, 1.547, 12.097], [9.927, 5.966, 6.272], [1.153, 6.205, 8.271], [4.438, 5.074, 14.605], [7.592, 0.254, 5.462], [6.018, 4.414, 17.143], [3.555, 4.084, 8.216], [7.659, 0.532, 10.499], [5.335, 7.384, 15.157], [6.132, 4.084, 11.938], [0.764, 2.516, 11.417], [6.264, 4.364, 6.457], [5.175, 6.362, 13.92], [9.976, 10.323, 9.722], [10.4, 5.739, 10.696], [4.898, 4.13, 9.129], [9.801, 1.754, 11.436], [6.743, 2.852, 6.007], [3.355, 4.049, 6.59], [0.646, 3.868, 12.273], [0.94, 9.397, 7.84], [4.732, 4.597, 5.902], [8.635, 9.6, 5.989], [7.471, 8.437, 9.882], [4.599, 9.549, 22.732], [8.514, 9.617, 18.969], [0.484, 2.523, 19.041], [8.405, 2.653, 18.929], [9.9, 4.261, 19.214], [7.368, 0.803, 24.492], [2.07, 9.548, 22.526], [0.828, 2.55, 24.115], [7.367, 7.805, 24.504], [1.242, 5.202, 18.482], [7.367, 4.298, 24.498], [4.924, 4.304, 24.541], [4.483, 0.724, 19.286], [4.924, 7.798, 24.543], [4.603, 2.552, 22.727], [8.517, 7.844, 20.802], [8.418, 0.877, 20.873], [8.442, 4.33, 20.858], [3.275, 4.236, 20.804], [8.426, 6.144, 15.923], [6.072, 2.55, 24.121], [9.846, 9.549, 22.735], [4.452, 4.094, 18.603], [6.004, 4.451, 20.082], [6.993, 2.648, 20.445], [4.926, 0.802, 24.543], [7.319, 6.058, 22.543], [6.071, 9.549, 24.124], [10.004, 3.956, 17.054], [3.213, 7.746, 20.895], [9.784, 0.864, 19.299], [0.822, 6.05, 24.117], [1.894, 2.545, 20.462], [1.855, 9.481, 20.402], [2.218, 0.376, 16.867], [3.484, 7.8, 23.012], [6.067, 6.051, 24.124], [0.787, 7.603, 20.151], [0.713, 4.376, 20.768], [8.732, 7.802, 23.026], [1.728, 3.307, 15.048], [7.317, 9.551, 22.539], [7.256, 6.136, 20.312], [4.601, 6.052, 22.724], [10.18, 4.304, 24.546], [6.313, 6.899, 18.514], [2.121, 7.803, 24.49], [3.73, 6.054, 18.937], [9.848, 6.053, 22.731], [2.099, 5.902, 20.326], [7.11, 9.604, 20.436], [3.225, 0.747, 20.891], [3.487, 4.301, 23.009], [5.902, 0.872, 20.74], [3.766, 3.273, 12.762], [2.074, 2.552, 22.526], [5.967, 7.796, 20.816], [2.121, 4.297, 24.483], [4.635, 7.881, 19.339], [3.489, 0.8, 23.01], [8.735, 4.302, 23.024], [10.181, 0.801, 24.544], [9.85, 2.554, 22.732], [0.826, 9.548, 24.116], [8.885, 6.081, 18.914], [8.738, 0.801, 23.021], [2.121, 0.798, 24.48], [4.869, 2.115, 14.984], [9.712, 7.976, 18.964], [2.071, 6.056, 22.53], [10.178, 7.798, 24.548], [7.323, 2.556, 22.537], [9.914, 6.912, 15.274], [1.277, 4.396, 16.658], [0.738, 0.721, 20.739], [4.362, 6.624, 12.545], [10.324, 8.144, 16.833], [9.711, 9.94, 13.403], [3.288, 2.435, 18.968], [5.749, 9.618, 18.905], [3.283, 4.064, 16.829], [5.762, 2.29, 18.66], [1.07, 6.001, 15.78], [3.592, 3.42, 14.704], [7.283, 2.795, 17.189], [0.529, 9.688, 18.775], [9.848, 0.938, 17.256], [7.143, 1.239, 15.955], [10.286, 6.124, 13.496], [0.867, 9.691, 12.444], [9.238, 8.45, 14.415], [6.746, 1.67, 14.186], [8.236, 0.673, 13.565], [0.271, 0.015, 14.863], [0.604, 10.205, 16.712], [6.454, 6.348, 16.547], [3.296, 9.469, 19.006], [7.386, 3.429, 14.144]]}, "structure_after_r2SCAN": {"cell_angstrom": [10.5, 10.5, 30.0], "elements": "O O O O Si O O Si Si Si O O Si O O O O Si Si O O O O O Si Si O Si O O O O O Si Si Si O Si Si Si Si O O O O O O Si O O O O O O O O O O Si Si Si O O Si O O Si O O O Si O O O O O Hf O O Hf O O O O Hf O O O O O O O Hf O Hf O Hf O O Hf O O Hf Hf Hf Hf O Hf Hf O O Hf O O Hf O O O O O O Hf Hf O Hf O O O O O Hf Hf Hf O O Hf O Hf O O Hf O O O Ta Ta O O O Ta O O O O O Ta In O O O O O O Ta O O Ta In O O", "tags": "10110100000110001001000101100101011111111000110110010101111011101001000121111222212212211111221112221112111221121212212121112112121222221221122211111111111111111111111111", "positions_angstrom": [[2.502, 6.35, 10.699], [8.428, 9.501, 7.598], [1.23, 2.614, 9.785], [3.725, 9.959, 12.199], [6.46, 1.243, 6.122], [8.925, 8.93, 11.92], [7.334, 5.438, 5.839], [0.918, 10.482, 6.636], [5.293, 10.36, 8.367], [8.407, 6.592, 6.297], [3.147, 2.494, 6.205], [8.97, 4.612, 12.305], [7.65, 9.432, 11.118], [2.041, 4.934, 6.175], [6.105, 4.55, 8.089], [6.341, 0.931, 7.714], [5.142, 10.438, 9.96], [0.314, 2.493, 8.449], [7.405, 8.448, 8.294], [2.197, 10.074, 10.125], [0.814, 1.424, 7.359], [8.409, 8.034, 5.467], [5.873, 8.886, 7.905], [4.818, 5.411, 10.14], [0.693, 5.272, 7.043], [4.883, 9.426, 11.197], [6.138, 1.597, 12.43], [3.574, 0.929, 6.25], [9.287, 2.164, 8.842], [4.974, 2.832, 10.126], [3.861, 0.274, 7.726], [4.483, 8.015, 10.526], [2.281, 0.068, 5.738], [0.868, 9.466, 9.428], [4.08, 6.534, 11.011], [10.487, 5.1, 12.176], [6.97, 5.884, 13.471], [1.124, 6.522, 9.857], [9.187, 1.147, 10.129], [7.51, 4.49, 12.868], [2.228, 10.36, 11.728], [7.872, 6.982, 7.79], [10.147, 10.115, 5.688], [5.003, 0.852, 5.452], [6.287, 9.3, 12.001], [0.58, 8.015, 9.997], [0.218, 3.897, 7.708], [5.366, 2.831, 11.725], [1.957, 1.426, 12.023], [9.927, 5.966, 6.272], [1.153, 6.205, 8.271], [4.836, 4.864, 14.588], [7.592, 0.254, 5.462], [6.711, 4.261, 17.053], [3.555, 4.084, 8.216], [7.797, 0.471, 10.542], [5.653, 7.222, 15.162], [6.465, 4.033, 11.754], [0.906, 2.458, 11.378], [6.264, 4.364, 6.457], [5.419, 6.226, 13.906], [10.153, 10.421, 9.794], [10.556, 5.628, 10.656], [4.898, 4.13, 9.129], [9.871, 1.868, 11.438], [6.743, 2.852, 6.007], [3.355, 4.049, 6.59], [0.977, 3.813, 12.238], [0.94, 9.397, 7.84], [4.732, 4.597, 5.902], [8.635, 9.6, 5.989], [7.512, 8.425, 9.876], [5.395, 9.402, 22.634], [9.312, 9.466, 18.878], [1.288, 2.444, 18.924], [9.197, 2.499, 18.922], [10.626, 4.124, 19.275], [8.164, 0.656, 24.394], [2.866, 9.4, 22.428], [1.624, 2.402, 24.016], [8.164, 7.658, 24.406], [1.866, 5.127, 18.411], [8.164, 4.151, 24.4], [5.72, 4.156, 24.442], [5.325, 0.595, 19.196], [5.72, 7.65, 24.445], [5.399, 2.404, 22.629], [9.298, 7.708, 20.708], [9.214, 0.713, 20.781], [9.196, 4.198, 20.806], [4.064, 4.078, 20.664], [8.939, 5.813, 15.807], [6.869, 2.403, 24.023], [10.642, 9.402, 22.637], [5.228, 3.913, 18.504], [6.77, 4.336, 19.996], [7.746, 2.495, 20.356], [5.722, 0.655, 24.445], [8.115, 5.911, 22.445], [6.867, 9.402, 24.026], [10.467, 3.789, 17.036], [4.003, 7.611, 20.78], [10.568, 0.732, 19.194], [1.619, 5.903, 24.019], [2.706, 2.387, 20.353], [2.656, 9.342, 20.279], [2.844, -0.042, 16.412], [4.281, 7.653, 22.914], [6.863, 5.904, 24.026], [1.573, 7.467, 20.081], [1.512, 4.233, 20.726], [9.528, 7.654, 22.927], [2.151, 3.068, 15.061], [8.114, 9.404, 22.441], [7.986, 6.001, 20.218], [5.398, 5.905, 22.626], [10.976, 4.156, 24.447], [7.066, 6.764, 18.386], [2.917, 7.656, 24.392], [4.479, 5.904, 18.819], [10.644, 5.906, 22.633], [2.881, 5.77, 20.225], [7.909, 9.458, 20.346], [4.028, 0.608, 20.79], [4.284, 4.154, 22.911], [6.697, 0.705, 20.679], [4.115, 3.121, 12.758], [2.87, 2.405, 22.428], [6.736, 7.646, 20.706], [2.917, 4.15, 24.385], [5.41, 7.747, 19.217], [4.286, 0.653, 22.911], [9.532, 4.155, 22.926], [10.977, 0.654, 24.445], [10.646, 2.406, 22.633], [1.622, 9.4, 24.018], [9.628, 5.923, 18.864], [9.534, 0.654, 22.923], [2.917, 0.651, 24.382], [5.198, 1.795, 14.974], [10.476, 7.808, 18.914], [2.868, 5.909, 22.432], [10.975, 7.651, 24.45], [8.119, 2.409, 22.439], [10.385, 6.705, 15.211], [1.817, 4.195, 16.666], [1.54, 0.581, 20.6], [4.478, 6.522, 12.612], [10.893, 7.945, 16.727], [9.881, 9.682, 13.414], [4.06, 2.241, 18.83], [6.553, 9.47, 18.815], [3.79, 3.87, 16.778], [6.56, 2.194, 18.629], [1.538, 5.733, 15.706], [3.996, 3.19, 14.696], [8.402, 2.981, 17.037], [1.305, 9.515, 18.64], [10.617, 0.865, 17.187], [7.734, 1.459, 15.943], [10.794, 6.099, 13.404], [1.026, 9.532, 12.406], [9.465, 8.179, 14.438], [7.034, 1.554, 14.216], [8.451, 0.429, 13.595], [0.51, -0.229, 14.812], [1.176, 9.968, 16.566], [6.956, 6.211, 16.401], [4.077, 9.356, 18.879], [7.573, 3.344, 14.047]]}, "run_times": ["melt and quench of 2 cells with the learned potential PET-MAD, 64 runs (170 atoms): 2,376 to 5,275 s each on 4 vCPUs (AMD EPYC, Intel Xeon).", "r²SCAN relaxation, 128 runs (170 atoms): 103 to 959 s each on 16 vCPUs (AMD EPYC, Intel Xeon).", "HSE06 single point, 4 runs (170 atoms): 453 to 756 s each on 16 vCPUs (AMD EPYC, Intel Xeon)."]}